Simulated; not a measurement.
{"formula": "Y3Ir2In3", "space_group": "P-62m", "property": "electric field gradients and quadrupole couplings", "method": {"name": "r²SCAN", "program": "dft", "known_error": "These runs use's own PAW data, which differ from the ground state's."}, "notes": ["The gradients are for atoms at rest. Vzz is the tensor's principal value of largest size. A coupling is the size of eQVzz/h, for the isotope's tabulated quadrupole moment Q (Stone, IAEA, INDC(NDS)-0833, 2021).", "Spin–orbit coupling is left out, which can move the gradients at and beside Ir and In. In our tests it moved some heavy elements' by next to nothing, and Bi's in Bi₂Se₃ by over half."], "caution": "Some of these results are doubtful; see the notes after them.", "structure": {"cell": {"a": 7.551, "c": 3.707}, "sites": [["Y", "3f", 0.4207, 0, 0], ["Ir", "2d", "1/3", "2/3", 0.5], ["In", "3g", 0.7636, 0, 0.5]], "relaxed_in": "r²SCAN", "starting_structure": "a calculated one from the Alexandria database"}, "values": {"sites": {"Y": {"Vzz_1e21_V_per_m2": 8.38, "asymmetry": 0.21}, "Ir": {"Vzz_1e21_V_per_m2": 29.0, "asymmetry": 0.0, "Vzz_axis": "along c", "isotope": "191Ir", "quadrupole_coupling_size_MHz": 572, "highest_NQR_line_MHz": 286}, "In": {"Vzz_1e21_V_per_m2": -9.9, "asymmetry": 0.8, "isotope": "115In", "quadrupole_coupling_size_MHz": 185, "highest_NQR_line_MHz": 29.2}}}, "ground_state": {"method": "r²SCAN", "program": "dft", "energy_above_hull_meV_per_atom": 48, "magnetic_order": "none"}, "notes_on_the_results": {"notes": ["By Löwdin's projections in the DFT code, Ir's d orbitals hold 8.21 electrons, and dxy + dx²−y² − (dxz + dyz)/2 − dz² is +0.01, with z along the axis of Vzz. These counts move charge from anions to cations, so they compare only between sites with like neighbours, and to about 0.03 electron. A positive imbalance makes Vzz more positive, but uneven p orbitals, which aren't counted, often outweigh it.", "The gradient at Ir is less sure than the known error says.", "At Y and In, a coarser mesh of k-points may change the gradient by up to a quarter, or by 0.04 × 10²¹ V/m² where it is small."]}, "run_times": {"this_property": ["r²SCAN single point with electric field gradients (8 atoms, 2,662 k-points): 2.1 min on 4 vCPUs (Intel Xeon).", "r²SCAN single point with electric field gradients on a coarser k-mesh as a check (8 atoms, 1,377 k-points): 30 s on 4 vCPUs (Intel Xeon).", "r²SCAN single point (8 atoms, 637 k-points): 24 s on 4 vCPUs (AMD EPYC).", "Together these used 12 vCPU-minutes."]}}